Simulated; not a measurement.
{"formula": "CaMgPd4Sn2", "space_group": "R-3m", "property": "electric field gradients and quadrupole couplings", "method": {"name": "r²SCAN", "program": "our DFT code", "known_error": "In our tests on 74 crystals, 83 quadrupole couplings of various elements lay typically 10% from the measured ones, and within 25% four times in five, though small ones can be far off."}, "notes": ["The gradients are for atoms at rest. Vzz is the tensor's principal value of largest size. A coupling is the size of eQVzz/h, for the isotope's tabulated quadrupole moment Q (Stone, IAEA, INDC(NDS)-0833, 2021). A site's number counts its element's sites in the structure's order.", "Spin–orbit coupling is left out, which can move the gradients at and beside Sn. In our tests it moved some heavy elements' by next to nothing, and Bi's in Bi₂Se₃ by over half."], "caution": "Some of these results are doubtful; see the notes after them.", "structure": {"cell": {"a": 4.584, "c": 24.187}, "sites": [["Ca", "3a", 0, 0, 0], ["Mg", "3b", 0, 0, 0.5], ["Pd", "6c", 0, 0, 0.1296], ["Pd", "6c", 0, 0, 0.393], ["Sn", "6c", 0, 0, 0.2459]], "relaxed_in": "r²SCAN", "starting_structure": "a calculated one from the Alexandria database"}, "values": {"sites": {"Ca": {"Vzz_1e21_V_per_m2": -1.27, "asymmetry": 0.0, "isotope": "43Ca", "quadrupole_coupling_size_MHz": 1.25, "highest_NQR_line_MHz": 0.268}, "Mg": {"Vzz_1e21_V_per_m2": -0.59, "asymmetry": 0.0, "Vzz_axis": "along c (towards a neighbouring Pd)", "isotope": "25Mg", "quadrupole_coupling_size_MHz": 2.84, "highest_NQR_line_MHz": 0.853}, "Pd1": {"Vzz_1e21_V_per_m2": 1.16, "asymmetry": 0.0, "isotope": "105Pd", "quadrupole_coupling_size_MHz": 18.6, "highest_NQR_line_MHz": 5.57}, "Pd2": {"Vzz_1e21_V_per_m2": 3.9, "asymmetry": 0.0, "isotope": "105Pd", "quadrupole_coupling_size_MHz": 62.2, "highest_NQR_line_MHz": 18.7}, "Sn": {"Vzz_1e21_V_per_m2": 7.34, "asymmetry": 0.0}}}, "ground_state": {"method": "r²SCAN", "program": "our DFT code", "energy_above_hull_meV_per_atom": 28, "magnetic_order": "none"}, "notes_on_the_results": {"notes": ["The gradient at Pd1 and Pd2 is what is left of large parts that cancel. In our repeats of gradients over 0.3 × 10²¹ V/m² that passed our other checks, our DFT code's and VASP's sizes differed by over a quarter at 3 of 36 sites of Pd and 12 of 55 of Pt.", "At Ca, Pd1, Pd2 and Sn, a coarser mesh of k-points may change the gradient by up to a quarter, or by 0.04 × 10²¹ V/m² where it is small."]}, "run_times": {"this_property": ["Our DFT code, r²SCAN single point with electric field gradients, 2 runs (8 atoms): 10 s (1,372 k-points) and 14 s (2,916 k-points) on 16 vCPUs (AMD EPYC)."]}}